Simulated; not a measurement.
{"formula": "Ag2Cu2F7", "space_group": "C2/m", "property": "band gap", "method": {"name": "HSE06, without phonons or spin–orbit coupling", "program": "dft", "known_error": "In our tests on 44 magnetic insulators of 3d metals, HSE06 missed the measured gap, mostly an edge of absorption, by 0.7 eV on average, and was usually too wide."}, "notes": ["Whether the gap is direct is judged in the zone of the magnetic cell, which is twice as large as the crystal's primitive cell and folds its bands.", "HSE06 can hold up moments and open a false gap in a compound of more than divalent copper that is really a metal.", "The remaining notes are on the crystal's structure and ground state.", "Without a U, r²SCAN can turn an insulating oxide or halide with moments into a metal.", "r²SCAN can give a metal moments that are too large, or that the real one lacks, and can choose the wrong order."], "caution": "The crystal's structure or ground state is in some doubt; see the notes after the results.", "values": {"band_gap_eV": 0.15, "gap_type": "indirect", "least_direct_gap_eV": 0.3, "sizes_of_the_largest_moments_within_atomic_spheres_μB": {"Cu": 0.79, "Ag": 0.32}}, "structure": {"cell": {"a": 6.115, "b": 10.713, "c": 5.264, "beta": 109.4}, "sites": [["Ag", "4g", 0, 0.3201, 0], ["Cu", "4i", 0.2248, 0, 0.3319], ["F", "2c", 0, 0, 0.5], ["F", "4i", 0.4939, 0, 0.753], ["F", "8j", 0.2003, 0.1693, 0.2596]], "relaxed_in": "r²SCAN", "starting_structure": "a calculated one from the Alexandria database"}, "ground_state": {"method": "r²SCAN", "program": "dft", "energy_above_hull_meV_per_atom": 124, "band_gap_eV": 0.0, "magnetic_order": "antiferromagnetic"}, "notes_on_the_results": {"notes": ["The remaining notes are on the crystal's structure and ground state.", "Started from a learned potential's guess instead, DFT relaxes the crystal into another form, with space group P-1 and 12.95 Å³ per atom, which is 85 meV per atom lower.", "Another structure of this formula, one from Alexandria in space group Fd-3m, lies 123 meV per atom below the crystal."]}, "run_times": {"this_property": ["HSE06 single point with band energies, 3 runs (22 atoms, 45 k-points, spin-polarised): from 83 s (bands at 5 k-points) to 1.7 min (bands at 7 k-points) on 16 vCPUs (AMD EPYC), summing to 4.6 min.", "PBEsol+U single point, 2 runs (22 atoms, 12 k-points, spin-polarised): 11 to 12 s each on 4 vCPUs (AMD EPYC).", "PBEsol+U search for the lowest filling of the orbitals (22 atoms, 12 k-points, spin-polarised, light settings): 27 s on 4 vCPUs (AMD EPYC).", "Together these used 77 vCPU-minutes."]}}